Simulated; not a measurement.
{"formula": "Sr2CuO3", "space_group": "Immm", "property": "vacancy", "of": {"defect": "Sr vacancy", "charge": 0}, "method": {"name": "r²SCAN supercell, relaxed in a fixed cell", "program": "dft", "known_error": "In 25 pure metals the vacancy's energy was 0.3 eV from the measured one on average and up to 1.1 eV off, and five vacancies other than O's in compounds with a gap were 0.2 to 1.1 eV too low; no alloy or metallic compound was checked, and of magnetic compounds only two oxides, whose O vacancies were 0.3 and 0.9 eV too high."}, "notes": ["Those differ slightly, which adds to the error of any difference between the runs, and can by itself fail a check.", "Only the neutral defect was calculated, though in a crystal with a gap a charged one may cost less.", "The remaining notes are on the crystal's structure and ground state.", "r²SCAN can choose the wrong magnetic order, or give one to a crystal that really has none."], "caution": "The crystal's structure or ground state is in some doubt; see the notes after the results.", "values": {"formation_energy_with_its_atom_put_in_its_element_eV": null, "element_as": null, "change_of_net_moment_muB": null}, "structure": {"cell": {"a": 3.51, "b": 3.915, "c": 12.64}, "sites": [["Sr", "4i", 0, 0, 0.3528], ["Cu", "2a", 0, 0, 0], ["O", "2d", 0.5, 0, 0.5], ["O", "4i", 0, 0, 0.1544]], "relaxed_in": "r²SCAN", "starting_structure": "a measured one from the Crystallography Open Database"}, "ground_state": {"method": "r²SCAN", "program": "dft", "energy_above_hull_meV_per_atom": 0, "magnetic_order": "antiferromagnetic"}, "notes_on_the_results": {"notes": ["Its energy isn't settled. It changes the moments of atoms over 5.1 Å away by up to 0.8 μB, so the supercell has left the crystal's magnetic state. In a supercell of 72 atoms that repeats every 10.5 Å, the calculation gave 6.38 eV for the vacancy, against fcc Sr (space group Fm-3m, ferromagnetic in r²SCAN, unlike the real metal; the moments lower that metal by about 8 meV per Sr atom). A lone vacancy's energy in this crystal may be very different, so nothing here counts as a value. A learned potential (PET-OMat) gave DFT its first guess. Four further starting structures for DFT had a new bond between two of the vacancy's anions. Those gave no clearly lower form.", "The remaining notes are on the crystal's structure and ground state.", "Without a U, the gap in r²SCAN of a compound with moments on an open d shell can be several times too narrow."]}, "run_times": {"this_property": ["The learned potential PET-OMat, relaxations of a supercell with a vacancy (71 atoms, 1 defect position): 54 s on 16 vCPUs (Intel Xeon).", "r²SCAN relaxation in a fixed cell, with its SCF unconverged (71 atoms, 9 k-points, spin-polarised): 7.2 min on 16 vCPUs (AMD EPYC).", "r²SCAN relaxation in a fixed cell (71 atoms, 9 k-points, spin-polarised, 5 steps): 15 min on 32 vCPUs (AMD EPYC).", "r²SCAN relaxation in a fixed cell, 2 runs (71 atoms, 9 k-points, spin-polarised): 29 min (15 steps) and 32 min (14 steps) on 16 vCPUs (AMD EPYC).", "r²SCAN single point, 2 runs (12 atoms, spin-polarised): 22 s (108 k-points) and 25 s (54 k-points) on 4 vCPUs (AMD EPYC).", "r²SCAN single point, 4 runs (71 atoms, spin-polarised): from 36 s (9 k-points) to 71 s (18 k-points) on 16 vCPUs, summing to 3.9 min.", "r²SCAN relaxation in a fixed cell, 3 runs (9 k-points, spin-polarised): from 65 s (72 atoms, 5 steps) to 2.1 min (71 atoms, 6 steps) on 16 vCPUs (AMD EPYC), summing to 5.0 min.", "Together these used 29 vCPU-hours.", "Its runs, timed or not, include those on the perfect crystal, but not any shared ones behind its element's energy."]}}